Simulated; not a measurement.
{"formula": "Fr3Cd2Cl7", "space_group": "I4/mmm", "property": "refractive index and optical absorption", "method": {"name": "r²SCAN+rVV10 by independent particles, moved to HSE06's gap, without excitons, local fields, phonons or spin–orbit coupling", "program": "dft", "known_error": "In our tests on 54 crystals with direct gaps over 1.2 eV, it missed the refractive index measured below the gap by 3% on average, while Abbe numbers were about a quarter too high, and absorption near the edge was often only half the measured."}, "notes": ["The onsets share the error of HSE06's gap. In our tests on 31 oxides and halides of Zn, Cd, Ga, In, Ge, Sn or Sb, HSE06's gap was nearly always narrower than the measured one, by 0.55 eV on average.", "The remaining notes are on the crystal's structure and ground state.", "Nearly all the compounds of Fr from which the hull is built are copies of like elements' compounds, so a missing competing phase is likelier than usual.", "The gap of a halide in r²SCAN+rVV10 is typically 25 to 35% too narrow, by our tests."], "caution": "Some of these results are doubtful; see the notes after them.", "structure": {"cell": {"a": 5.259, "c": 27.57}, "sites": [["Fr", "2a", 0, 0, 0], ["Fr", "4e", 0, 0, 0.1824], ["Cd", "4e", 0, 0, 0.404], ["Cl", "2b", 0, 0, 0.5], ["Cl", "4e", 0, 0, 0.3104], ["Cl", "8g", 0, 0.5, 0.0933]], "relaxed_in": "r²SCAN+rVV10", "starting_structure": "a guess, made by putting other elements into another crystal's structure, with its cell estimated from like compounds, by learned potentials and a fit to DFT's volumes"}, "values": {"refractive_index_at_long_wavelengths": 1.76, "electronic_permittivity": 3.11, "refractive_index_at_589_nm": 1.8, "refractive_index_at_589_nm_by_polarisation": {"across c": 1.79, "along c": 1.8}, "birefringence_at_long_wavelengths": 0.006, "birefringence_at_589_nm": 0.006, "abbe_number": 36, "onset_of_direct_absorption_at_1_per_μm_eV": 4.29, "onset_above_band_gap_eV": 0.47, "onset_of_direct_absorption_at_10_per_μm_eV": 5.86, "direct_absorption_at_589_nm_per_μm": 0, "efficiency_of_an_ideal_solar_cell_0.5_μm_thick_by_direct_absorption_percent": 0.0}, "ground_state": {"method": "r²SCAN+rVV10", "program": "dft", "energy_above_hull_meV_per_atom": 0, "magnetic_order": "none"}, "notes_on_the_results": {"notes": ["Every transition is moved up by 0.76 eV, which makes the least direct gap 4.28 eV, as in HSE06. The band gap in HSE06 is 3.82 eV, and without phonons nothing is absorbed between the two.", "The transition across r²SCAN+rVV10's least direct gap, at Γ, is allowed: its Kane energy 2|p|²/m is 2.15 eV, as a mean over polarisations (3.2 across c and 0.00 along c). That is summed over the 2 transitions within about 0.03 eV of the lowest. Another strong transition lies only 0.05 eV higher, and isn't counted.", "The polarisations' onsets lie close together: their spread, from where one reaches 1 per μm to where all do, is 0.03 eV.", "Up to 11 eV, the mean ε₂, smoothed by 0.1 eV, has a peak of 3.9 at 10.4 eV.", "Spin–orbit coupling, which is left out, narrows the least direct gap by 0.17 eV, and may move the onsets by as much."]}, "run_times": {"this_property": ["HSE06 single point with band energies (12 atoms, 25 k-points, bands at 4 k-points): 22 s on 32 vCPUs (Intel Xeon).", "r²SCAN+rVV10 single point with independent-particle optics, 2 runs (12 atoms, 49 k-points): 62 s (1 k-point for the optics, 32 empty bands) and 9.7 min (67 empty bands, k·p interpolation between the k-points) on 4 vCPUs (Intel Xeon).", "Together these used 55 vCPU-minutes."]}}